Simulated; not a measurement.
{"formula": "Ni4AgZn5", "space_group": "P4/mmm", "property": "electric field gradients and quadrupole couplings", "method": {"name": "r²SCAN", "program": "our DFT code", "known_error": "In our tests on 74 crystals, 83 quadrupole couplings of various elements lay typically 10% from the measured ones, and within 25% four times in five, though small ones can be far off."}, "notes": ["The gradients are for atoms at rest. Vzz is the tensor's principal value of largest size. A coupling is the size of eQVzz/h, for the isotope's tabulated quadrupole moment Q (Stone, IAEA, INDC(NDS)-0833, 2021). A site's number counts its element's sites in the structure's order."], "caution": "Some of these results are doubtful; see the notes after them.", "values": {"sites": {"Ni1": {"Vzz_1e21_V_per_m2": 0.79, "asymmetry": 0.0, "isotope": "61Ni", "quadrupole_coupling_size_MHz": 3.09, "highest_NQR_line_MHz": 1.55}, "Ni2": {"Vzz_1e21_V_per_m2": 1.15, "asymmetry": 0.0, "isotope": "61Ni", "quadrupole_coupling_size_MHz": 4.49, "highest_NQR_line_MHz": 2.24}, "Ag": {"Vzz_1e21_V_per_m2": 4.58, "asymmetry": 0.0}, "Zn1": {"Vzz_1e21_V_per_m2": -1.03, "asymmetry": 0.0, "Vzz_axis": "along c", "isotope": "67Zn", "quadrupole_coupling_size_MHz": 3.05, "highest_NQR_line_MHz": 0.915}, "Zn2": {"Vzz_1e21_V_per_m2": -0.49, "asymmetry": 0.0, "Vzz_axis": "along c", "isotope": "67Zn", "quadrupole_coupling_size_MHz": 1.43, "highest_NQR_line_MHz": 0.43}, "Zn3": {"Vzz_1e21_V_per_m2": -0.85, "asymmetry": 0.0, "Vzz_axis": "along c", "isotope": "67Zn", "quadrupole_coupling_size_MHz": 2.5, "highest_NQR_line_MHz": 0.751}}}, "structure": {"cell": {"a": 2.723, "c": 16.671}, "sites": [["Ni", "2g", 0, 0, 0.218], ["Ni", "2g", 0, 0, 0.4062], ["Ag", "1a", 0, 0, 0], ["Zn", "1d", 0.5, 0.5, 0.5], ["Zn", "2h", 0.5, 0.5, 0.124], ["Zn", "2h", 0.5, 0.5, 0.3125]], "relaxed_in": "r²SCAN", "starting_structure": "a calculated one from the Alexandria database"}, "ground_state": {"method": "r²SCAN", "program": "our DFT code", "energy_above_hull_meV_per_atom": 12, "magnetic_order": "none"}, "notes_on_the_results": {"notes": ["The gradient at Ni1 and Ni2 is less sure than the known error says. In our repeats of gradients over 0.3 × 10²¹ V/m² that passed our other checks, our DFT code's and VASP's sizes differed by over a quarter at 17 of 48 sites of Ni and 12 of 44 of Ir, against 4% of all others.", "At Ni1, Ni2 and Ag, a coarser mesh of k-points may change the gradient by up to a quarter, or by 0.04 × 10²¹ V/m² where it is small."]}, "run_times": {"this_property": ["Our DFT code, r²SCAN single point with electric field gradients, 2 runs (10 atoms): 16 s (1,734 k-points) and 23 s (3,174 k-points) on 16 vCPUs (AMD EPYC)."]}}